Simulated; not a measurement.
{"formula": "BaLu2Te4", "space_group": "Pnma", "property": "electric field gradients and quadrupole couplings", "method": {"name": "r²SCAN+rVV10", "program": "dft", "known_error": "In our tests on 74 crystals, 83 quadrupole couplings of various elements lay typically 10% from the measured ones, and within 25% four times in five, though small ones can be far off."}, "notes": ["The gradients are for atoms at rest. Vzz is the tensor's principal value of largest size. A coupling is the size of eQVzz/h, for the isotope's tabulated quadrupole moment Q (Stone, IAEA, INDC(NDS)-0833, 2021). A site's number counts its element's sites in the structure's order.", "Spin–orbit coupling is left out, which can move the gradients at and beside Lu and Te. In our tests it moved some heavy elements' by next to nothing, and Bi's in Bi₂Se₃ by over half.", "The remaining notes are on the crystal's structure and ground state.", "Without spin–orbit coupling, a narrow gap in r²SCAN+rVV10 of a compound of Sb, Te, Hg or Tl can be too wide as well as too narrow.", "With spin–orbit coupling a gap in r²SCAN+rVV10 is usually too narrow, so it needn't be nearer the real one than the gap without."], "caution": "The crystal's structure or ground state is in some doubt; see the notes after the results.", "structure": {"cell": {"a": 13.57, "b": 4.386, "c": 15.948}, "sites": [["Ba", "4c", 0.238, 0.25, 0.1704], ["Lu", "4c", 0.0572, 0.25, 0.3902], ["Lu", "4c", 0.0815, 0.25, 0.9037], ["Te", "4c", 0.0907, 0.25, 0.575], ["Te", "4c", 0.2962, 0.25, 0.8438], ["Te", "4c", 0.3748, 0.25, 0.5284], ["Te", "4c", 0.4718, 0.25, 0.2843]], "relaxed_in": "r²SCAN+rVV10", "starting_structure": "a measured one from the Crystallography Open Database"}, "values": {"sites": {"Ba": {"Vzz_1e21_V_per_m2": 1.65, "asymmetry": 0.29, "Vzz_axis": "along b", "isotope": "137Ba", "quadrupole_coupling_size_MHz": 9.41, "highest_NQR_line_MHz": 4.77}, "Lu1": {"Vzz_1e21_V_per_m2": -2.07, "asymmetry": 0.1, "isotope": "175Lu", "quadrupole_coupling_size_MHz": 175, "highest_NQR_line_MHz": 37.4}, "Lu2": {"Vzz_1e21_V_per_m2": -1.11, "asymmetry": 0.72, "isotope": "175Lu", "quadrupole_coupling_size_MHz": 93.3, "highest_NQR_line_MHz": 18.9}, "Te1": {"Vzz_1e21_V_per_m2": 3.01, "asymmetry": 0.79}, "Te2": {"Vzz_1e21_V_per_m2": -4.12, "asymmetry": 0.09}, "Te3": {"Vzz_1e21_V_per_m2": -4.3, "asymmetry": 0.07}, "Te4": {"Vzz_1e21_V_per_m2": 4.71, "asymmetry": 0.61}}}, "ground_state": {"method": "r²SCAN+rVV10", "program": "dft", "energy_above_hull_meV_per_atom": 0, "magnetic_order": "none"}, "notes_on_the_results": {"notes": ["The remaining notes are on the crystal's structure and ground state.", "The ground state's band edges weren't searched for again with spin–orbit coupling, so its gap with that may be too wide."]}, "run_times": {"this_property": ["r²SCAN+rVV10 single point with electric field gradients (28 atoms, 60 k-points): 47 s on 16 vCPUs (AMD EPYC)."]}}